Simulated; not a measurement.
{"formula": "Sr2Y3Te6", "space_group": "C2/m", "property": "relaxed structure and formation energy", "method": {"name": "r²SCAN+rVV10", "program": "dft"}, "notes": ["A learned potential took the relaxation's first steps, and DFT finished it. No distortion of lower symmetry was looked for, except any that an order of spins or orbitals brings, so the crystal may be unstable against one.", "The values with spin–orbit coupling rest on a further run, with no atom moved. All the others leave it out.", "The hull is built from a list of measured and predicted phases of these elements, in the same method. Most of those were relaxed by a learned potential and then loosely by DFT, which in a few left the potential's cell as it was.", "In our tests the cohesive energies of 22 transition metals missed by 0.4 eV per atom on average, and a compound carries its elements' errors in proportion.", "The states at the Fermi level are averaged over about 0.1 eV.", "A label such as Y1 counts that element's sites, in the structure's order.", "The formation energy is relative to fcc Sr (ferromagnetic in r²SCAN+rVV10, unlike the real metal; the moments lower that metal by about 8 meV per Sr atom), hcp Y (ferromagnetic in r²SCAN+rVV10, unlike the real metal; the moments lower that metal by about 40 meV per Y atom) and trigonal Te.", "Our list of phases has no other structure of this formula, so none was compared."], "structure": {"cell": {"a": 7.628, "b": 13.218, "c": 7.985, "beta": 108.67}, "sites": [["Sr", "4g", 0, 0.1661, 0], ["Y", "2c", 0, 0, 0.5], ["Y", "4h", 0, 0.3316, 0.5], ["Te", "4i", 0.261, 0, 0.2684], ["Te", "8j", 0.2473, 0.1641, 0.7334]], "relaxed_in": "r²SCAN+rVV10", "before_relaxation": {"source": "a calculated one from the Alexandria database", "space_group": "C2/m", "cell": {"a": 7.673, "b": 13.292, "c": 8.074, "beta": 108.55}, "sites": [["Sr", "4g", 0, 0.1662, 0], ["Y", "2c", 0, 0, 0.5], ["Y", "4h", 0, 0.3318, 0.5], ["Te", "4i", 0.2603, 0, 0.27], ["Te", "8j", 0.2462, 0.1646, 0.7319]]}}, "values": {"formation_energy_eV_per_atom": -1.799, "energy_above_hull_meV_per_atom": 13, "cohesive_energy_eV_per_atom": 4.7, "band_gap_eV": 0.0, "states_at_fermi_level_per_eV_per_atom": 0.29, "unenhanced_sommerfeld_coefficient_mJ_per_K2_per_mol_of_atoms": 0.69, "density_g_per_cm3": 5.26, "volume_Å3_per_atom": 34.67, "magnetic_order": "none", "formation_energy_with_spin_orbit_eV_per_atom": -1.79, "band_gap_with_spin_orbit_eV": 0.0, "states_at_fermi_level_with_spin_orbit_per_eV_per_atom": 0.29, "dimensions_of_bonding": 3, "is_polar": false, "nearest_neighbours_Å": {"Y–Te": 3.08, "Sr–Te": 3.26}, "neighbours": {"Sr": "6 Te (4 at 3.26 and 2 at 3.27 Å) [SrTe₆ octahedron, angles 86 to 95°]", "Y1": "6 Te (4 at 3.08 and 2 at 3.12 Å) [YTe₆ octahedron]", "Y2": "6 Te (2 at 3.08, 2 at 3.09 and 2 at 3.11 Å) [YTe₆ octahedron]", "Te1": "3 Y (2 at 3.09 and 1 at 3.12 Å) and 2 Sr at 3.26 Å", "Te2": "3 Y (2 at 3.08 and 1 at 3.11 Å) and 2 Sr at 3.26 and 3.27 Å"}, "lowest_mixture_of_other_formulas": [{"formula": "Y3Te4", "space_group": "C2/m", "share_of_atoms": 0.636, "formation_energy_eV_per_atom": -1.682, "structure_is_by_analogy": true}, {"formula": "SrTe", "space_group": "Fm-3m", "share_of_atoms": 0.364, "formation_energy_eV_per_atom": -2.04, "structure_is_from": "the Materials Project"}], "energy_above_that_mixture_meV_per_atom": 13}, "notes_on_the_results": {"notes": ["Through its 6 Te, Sr shares edges with 3 Sr and 6 Y, and corners with 6 Y. Through its 6 Te, each Y shares edges with 4 Sr and 6 Y, and corners with 4 Sr.", "The relaxed crystal is itself among the listed phases, one from Alexandria.", "No lower state came from starting with parallel spins."], "on_the_method": {"known_error": "On compounds with a large volume per atom in our tests, it missed measured formation enthalpies by 0.06 eV per atom and volumes by 1.7% on average. Its competing phases and elements may have used any of our builds. Put on one zero, their energies agreed within 0.13 meV per atom in nine of ten, but about one magnetic run in fifty ended in another state."}}, "run_times": {"relaxation_and_ground_state": ["The learned potential PET-MAD, first guess at the structure, which DFT may not use (11 atoms): 14 s on 4 vCPUs (Intel Xeon).", "r²SCAN+rVV10 single point, 5 runs (11 atoms): from 10 s (100 k-points, light settings) to 81 s (294 k-points) on 4 vCPUs (Intel Xeon), summing to 3.3 min.", "r²SCAN+rVV10 relaxation (11 atoms, 108 k-points, 6 steps): 94 s on 4 vCPUs (Intel Xeon Platinum 8375C).", "r²SCAN+rVV10 single point with band energies (11 atoms, 5×5×5 k-mesh, bands at 185 k-points): 1.8 min on 4 vCPUs (AMD EPYC 7R43).", "r²SCAN+rVV10 single point with density of states (11 atoms, 4×4×4 k-mesh, 8×8×8 k-mesh for the density of states): 55 s on 4 vCPUs (Intel Xeon Platinum 8488C).", "r²SCAN+rVV10+SOC single point with density of states (11 atoms, 4×4×4 k-mesh, 8×8×8 k-mesh for the density of states): 5 s on one H100 GPU.", "Together these used 31 vCPU-minutes and 5 s of an H100."]}}